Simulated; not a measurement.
{"formula": "CsLuNiO3", "space_group": "Cmcm", "property": "magnetic ground state among collinear orders", "method": {"name": "r²SCAN+U (U = 2.4 eV on Ni)", "program": "dft", "known_error": "On oxides and halides with a U in our tests, it told rightly whether a magnet has a net moment or is an antiferromagnet in 158 of 184, missed measured ordered moments by 0.3 μB on average, and gave an order to 10 of 11 that really have none. Its competing phases and elements may have used any of our builds. Put on one zero, their energies agreed within 0.13 meV per atom in nine of ten, but about one magnetic run in fifty ended in another state."}, "notes": ["The moments are spins alone, and a site's is that within a sphere whose radius is about 0.4 of its atom's shortest bond.", "A label such as O2 counts that element's sites, in the structure's order.", "In our tests on oxides of divalent Mn or Ni, the gap in r²SCAN with a U was mostly too narrow, by up to 1.8 eV."], "caution": "Some of these results are doubtful; see the notes after them.", "values": {"magnetic_order": "antiferromagnetic", "kind_of_order_is_decided_in_this_method": true, "net_moment_μB_per_formula_unit": 0.0, "site_moments_μB": {"Ni": [1.57, -1.57], "O2": [0.05, -0.05]}, "list_of_orders": [{"order": "the ground state's order (spins opposed in all of the Ni–Ni pairs at 3.46 Å, all at 4.79 Å and half at 6.98 Å)", "energy_meV_per_magnetic_atom": -17.4}, {"order": "spins opposed in all of the Ni–Ni pairs at 3.46 Å, half at 4.79 Å and half at 6.98 Å", "energy_meV_per_magnetic_atom": -17.1}, {"order": "spins opposed in all of the Ni–Ni pairs at 3.46 Å, none at 4.79 Å and half at 6.98 Å", "energy_meV_per_magnetic_atom": -16.7}, {"order": "spins opposed in half of the Ni–Ni pairs at 3.46 Å, all at 4.79 Å and half at 6.98 Å", "energy_meV_per_magnetic_atom": -9.6}, {"order": "parallel spins", "energy_meV_per_magnetic_atom": 0}]}, "structure": {"cell": {"a": 3.46, "b": 13.51, "c": 8.969}, "sites": [["Cs", "4c", 0, 0.2847, 0.25], ["Lu", "4a", 0, 0, 0], ["Ni", "4c", 0, 0.5619, 0.25], ["O", "4c", 0, 0.9812, 0.25], ["O", "8f", 0, 0.3983, 0.5445]], "relaxed_in": "r²SCAN+U (U = 2.4 eV on Ni)", "starting_structure": "a calculated one from the Open Quantum Materials Database"}, "ground_state": {"method": "r²SCAN+U", "program": "dft", "energy_above_hull_meV_per_atom": 78}, "notes_on_the_results": {"notes": ["By their coarse meshes of k-points, the list's energies can be several meV off.", "Spins are opposed in all of the Ni–Ni pairs at 3.46 Å and in all at 4.79 Å. The spins form alternating (112) layers, 2.7 Å apart.", "This is the lowest state found from 11 collinear starts. The list's distances and energies, per Ni, are from rougher runs with fewer k-points, on the structure relaxed from parallel spins. With the two compared states relaxed and with the full k-points, this state lies 18.9 meV per Ni below parallel spins. The list leaves out further states, from −0.3 up.", "The electrons with a U may settle in several states, and this is the lowest that a search found in this cell."]}}